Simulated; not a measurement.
{"formula": "Zn3(PO4)2", "space_group": "P2_1/c", "property": "refractive index and optical absorption", "method": {"name": "r²SCAN by independent particles, moved to HSE06's gap, without excitons, local fields, phonons or spin–orbit coupling", "program": "dft", "known_error": "In our tests on 54 crystals with direct gaps over 1.2 eV, it missed the refractive index measured below the gap by 3% on average, while Abbe numbers were about a quarter too high, and absorption near the edge was often only half the measured."}, "notes": ["Coordinates of k are in the reciprocal axes of the conventional cell.", "The remaining notes are on the crystal's structure and ground state.", "A crystal with this formula and space group has been made, but this one began from another, predicted structure, and needn't have the same arrangement of atoms.", "The gap in r²SCAN is typically 20 to 30% too narrow, by our tests."], "caution": "The crystal's structure or ground state is in some doubt; see the notes after the results.", "values": {"refractive_index_at_long_wavelengths": 1.7, "electronic_permittivity": 2.9, "refractive_index_at_589_nm": 1.72, "refractive_index_at_589_nm_by_polarisation": {"nearly perpendicular to the ab plane": 1.7, "at 8° from a": 1.72, "along b": 1.74}, "birefringence_at_long_wavelengths": 0.03, "birefringence_at_589_nm": 0.031, "abbe_number": 68, "onset_of_direct_absorption_at_1_per_μm_eV": 6.31, "onset_above_band_gap_eV": 1.17, "onset_of_direct_absorption_at_10_per_μm_eV": 7.27, "direct_absorption_at_589_nm_per_μm": 0, "efficiency_of_an_ideal_solar_cell_0.5_μm_thick_by_direct_absorption_percent": 0.0}, "structure": {"cell": {"a": 4.886, "b": 9.214, "c": 8.071, "beta": 126.95}, "sites": [["Zn", "2a", 0, 0, 0], ["Zn", "4e", 0.1515, 0.1295, 0.6592], ["P", "4e", 0.3402, 0.6837, 0.3392], ["O", "4e", 0.0858, 0.5867, 0.1517], ["O", "4e", 0.2113, 0.6594, 0.8032], ["O", "4e", 0.3114, 0.1786, 0.126], ["O", "4e", 0.381, 0.6213, 0.5314]], "relaxed_in": "r²SCAN", "starting_structure": "a calculated one from the Alexandria database"}, "ground_state": {"method": "r²SCAN", "program": "dft", "energy_above_hull_meV_per_atom": 8, "magnetic_order": "none"}, "notes_on_the_results": {"notes": ["Every transition is moved up by 1.31 eV, which makes the least direct gap 5.69 eV, as in HSE06. The band gap in HSE06 is 5.14 eV, and without phonons nothing is absorbed between the two.", "The transition across r²SCAN's least direct gap, at a point near k = (0, 0, 0.07), is weak: its Kane energy 2|p|²/m is 0.06 eV, as a mean over polarisations. The first transition at that point whose mean Kane energy is 1 eV or more lies 0.92 eV higher.", "Direct absorption that is under 1 per μm, but can still matter in a thick piece, begins at the least direct gap of 5.69 eV.", "Some polarisation reaches 1 per μm at 6.28 eV, and at 6.41 eV all of them do, a spread of 0.13 eV. The first polarisation lies at 25° from c and the last perpendicular to the ab plane, 62° apart.", "The onsets share the error of HSE06's gap. In our tests on crystals other than halides to which it gave 4 to 6 eV, HSE06 missed 14 measured band gaps by 0.4 eV on average, nearly always too narrow, and 28 edges of absorption by as much, either way.", "The remaining notes are on the crystal's structure and ground state.", "The crystal lies 8 meV per atom above another structure of this formula, a measured one (COD 1534346) in space group C2/c."]}, "run_times": {"this_property": ["HSE06 single point with band energies (26 atoms, 16 k-points, bands at 3 k-points): 31 s on 16 vCPUs (Intel Xeon).", "r²SCAN single point with independent-particle optics (26 atoms, 72 k-points, 36-point k-mesh for the optics, 162 bands, k·p interpolation between the k-points): 2.4 min on 4 vCPUs (Intel Xeon).", "r²SCAN single point with independent-particle optics (26 atoms, 72 k-points, 1 k-point for the optics, 42 empty bands): 12 s on 16 vCPUs (AMD EPYC).", "Together these used 21 vCPU-minutes."]}}